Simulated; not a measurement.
{"formula": "NaFeIn2F6", "space_group": "Fm-3m", "property": "effective masses", "method": {"name": "r²SCAN+U without spin–orbit coupling or phonons, as the bare bands' conductivity masses, averaged over each edge's carriers at 300 K", "program": "The DFT code and BoltzTraP2 26.3.1"}, "notes": ["The distance to the next band is the least at one k-point, among the states within 0.1 eV of the edge.", "The masses are averaged over magnetic domains.", "Spin–orbit coupling on its heavy atoms can change the masses markedly.", "The moments are held in their order, which a real crystal may have lost at 300 K. Another order, even of nearly the same energy, can halve or double a heavy mass.", "Values are capped at 50 mₑ. A heavier mass is only rough, and the interpolation's noise can make it far too light.", "These masses can depend strongly on the U, and with the same U two codes differed by a quarter in one of our tests. Real carriers in such a crystal may hop as small polarons, which are left out.", "The remaining notes are on the crystal's structure and ground state.", "In our tests on five chlorides and bromides, the gap in r²SCAN with a U was up to 1.5 eV too narrow. We have tested no fluoride, whose gap may be several eV too narrow.", "r²SCAN+U can choose the wrong magnetic order, or give one to a crystal that really has none."], "caution": "Some of these results are doubtful; see the notes after them.", "structure": {"cell": {"a": 8.451}, "sites": [["Na", "4a", 0, 0, 0], ["Fe", "4b", 0.5, 0.5, 0.5], ["In", "8c", 0.25, 0.25, 0.25], ["F", "24e", 0.2695, 0, 0]], "relaxed_in": "r²SCAN+U (U = 2.5 eV on Fe)", "starting_structure": "a calculated one from the Alexandria database"}, "values": {"electron_mass_mₑ": "over 50", "electron_density_of_states_mass_mₑ": 34, "effective_density_of_conduction_states_at_300_K_per_cm3": 5e+21, "distance_to_the_next_conduction_band_of_its_spin_eV": 0.0, "hole_mass_mₑ": 2.4, "hole_density_of_states_mass_mₑ": 5.8, "effective_density_of_valence_states_at_300_K_per_cm3": 3.5e+20, "distance_to_the_next_valence_band_of_its_spin_eV": 0.0}, "ground_state": {"method": "r²SCAN+U", "program": "dft", "energy_above_hull_meV_per_atom": 122, "magnetic_order": "antiferromagnetic"}, "notes_on_the_results": {"notes": ["Electrons: 91 mₑ in all directions. Their density-of-states mass, with all bands and valleys, is 34.0 mₑ. At the edge's own wavevector, the next band of its spin lies 0.02 eV higher. Among the states within 0.1 eV of the edge, that vertical distance falls to zero.", "Two bands of one spin meet at the valence top, to within 5 meV.", "The magnetic cell is twice as large as the crystal's primitive cell. That folds the bands, so the next band can be the same one, brought from another wavevector."], "on_the_method": {"known_error": "We have no test on magnets or on bands as narrow as its electrons', whose masses depend strongly on the functional and the U, and whose real carriers often hop as small polarons."}}, "run_times": {"this_property": ["r²SCAN+U single point with band energies, 6 runs (20 atoms, 216 k-points, spin-polarised): from 17 s (bands at 30 k-points) to 73 s (bands at 320 k-points) on 16 vCPUs (Intel Xeon), summing to 4.9 min.", "BoltzTraP2, band interpolation and Boltzmann transport (20 atoms, 14 bands, 536 irreducible k-points): 24 s on 4 vCPUs (Intel Xeon).", "Together these used 81 vCPU-minutes."]}}